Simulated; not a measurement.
{"formula": "Na2VF5", "space_group": "C2/c", "property": "effective masses", "method": {"name": "r²SCAN+U without spin–orbit coupling or phonons, as the bare bands' conductivity masses, averaged over each edge's carriers at 300 K", "program": "The DFT code and BoltzTraP2 26.3.1"}, "notes": ["A carrier's mass is the harmonic mean over directions.", "The distance to the next band is the least at one k-point, among the states within 0.1 eV of the edge.", "The moments are held in their order, which a real crystal may have lost at 300 K. Another order, even of nearly the same energy, can halve or double a heavy mass.", "Values are capped at 50 mₑ. A heavier mass is only rough, and the interpolation's noise can make it far too light.", "These masses can depend strongly on the U, and with the same U two codes differed by a quarter in one of our tests. Real carriers in such a crystal may hop as small polarons, which are left out.", "Coordinates of k are in the reciprocal axes of the conventional cell.", "The remaining notes are on the crystal's structure and ground state.", "In our tests on five chlorides and bromides, the gap in r²SCAN with a U was up to 1.5 eV too narrow. We have tested no fluoride, whose gap may be several eV too narrow.", "r²SCAN+U can choose the wrong magnetic order, or give one to a crystal that really has none."], "caution": "Some of these results are doubtful; see the notes after them.", "values": {"electron_mass_mₑ": "over 50", "electron_masses_by_direction_mₑ": {"along a": "over 50", "along b": "over 50", "normal to the ab plane": "over 50"}, "electron_density_of_states_mass_mₑ": 38, "effective_density_of_conduction_states_at_300_K_per_cm3": 5.9e+21, "conduction_bottom_at": "zone-boundary point k = (0.5, 0.5, 0)", "distance_to_the_next_conduction_band_of_its_spin_eV": 1.22, "hole_mass_mₑ": "over 50", "hole_masses_by_direction_mₑ": {"at 4° from a": "over 50", "along b": "over 50", "at 4° from the normal to the ab plane": "over 50"}, "hole_density_of_states_mass_mₑ": 33, "effective_density_of_valence_states_at_300_K_per_cm3": 4.7e+21, "valence_top_at": "zone-boundary point k = (0.5, 0.5, −0.5)", "distance_to_the_next_valence_band_of_its_spin_eV": 0.06}, "structure": {"cell": {"a": 11.546, "b": 5.366, "c": 7.445, "beta": 113.45}, "sites": [["Na", "8f", 0.1403, 0.4928, 0.2625], ["V", "4a", 0, 0, 0], ["F", "4e", 0, 0.1558, 0.25], ["F", "8f", 0.0733, 0.305, 0.9634], ["F", "8f", 0.1636, 0.1411, 0.6348]], "relaxed_in": "r²SCAN+U (U = 1 eV on V)", "starting_structure": "a calculated one from the Alexandria database"}, "ground_state": {"method": "r²SCAN+U", "program": "dft", "energy_above_hull_meV_per_atom": 2, "magnetic_order": "antiferromagnetic"}, "notes_on_the_results": {"notes": ["The conduction band comes within 0.02 eV of its bottom at the zone-boundary point k = (0.5, 0.5, −0.5) too.", "Electrons, whose edge lies at the zone-boundary point k = (0.5, 0.5, 0): 160 mₑ along a, 670 along b and 28000 normal to the ab plane, with a harmonic mean of 390. Their band comes within 0.02 eV of that edge at the zone-boundary point k = (0.5, 0.5, −0.5), where the gap counts as direct. Their density-of-states mass, with all bands and valleys, is 38.2 mₑ. At the edge's own wavevector, the next band of its spin lies 1.26 eV higher. Among the states within 0.1 eV of the edge, that vertical distance falls to about 1.22 eV.", "Holes, whose edge lies at the zone-boundary point k = (0.5, 0.5, −0.5): 55 mₑ at 4° from a, 260 along b and 330 at 4° from the normal to the ab plane, with a harmonic mean of 120. Their density-of-states mass, with all bands and valleys, is 32.8 mₑ. At the edge's own wavevector, the next band of its spin lies 0.09 eV lower. Among the states within 0.1 eV of the edge, that vertical distance falls to about 0.06 eV.", "The gap of these bands, 2.02 eV, is well under HSE06's, 3.79, but HSE06 can overstate the gaps of such compounds, so either may be the nearer."], "on_the_method": {"known_error": "We have no test on magnets or on bands as narrow as its electrons' and holes', whose masses depend strongly on the functional and the U, and whose real carriers often hop as small polarons."}}, "run_times": {"this_property": ["r²SCAN+U single point with band energies, 4 runs (16 atoms, 200 k-points, spin-polarised): from 20 s (bands at 40 k-points) to 45 s (bands at 320 k-points) on 16 vCPUs (AMD EPYC), summing to 2.1 min.", "BoltzTraP2, band interpolation and Boltzmann transport (16 atoms, 6 bands, 122 irreducible k-points): 4 s on 4 vCPUs (AMD EPYC).", "Together these used 34 vCPU-minutes."]}}